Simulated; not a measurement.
{"formula": "Cs2Ti(IO3)6", "space_group": "R-3", "property": "band gap under pressure", "method": {"name": "r²SCAN, from cells of slightly less and more volume with the shape and atoms relaxed, at 0 K", "program": "dft", "known_error": "In our tests of r²SCAN on nine mostly stiff crystals without moments, the gap's dE/d ln V was on average 1.0 eV from the measured one and its dE/dP 7 meV per GPa, though a soft crystal's error per GPa can be many times that."}, "notes": ["The slopes leave out spin–orbit coupling, which can change them.", "The remaining notes are on the crystal's structure and ground state.", "In a wide-gap oxide of Ti, V, Nb, Ta, Mo or W, the gap in r²SCAN is typically 0 to 15% below the measured edge of absorption, by our tests."], "caution": "Some of these results are doubtful; see the notes after them.", "values": {"gap_slope_with_pressure_meV_per_GPa": -35.1, "gap_slope_with_log_volume_eV": 0.9, "least_direct_gap_slope_with_log_volume_eV": 0.94, "hydrostatic_bulk_modulus_GPa": 25.5}, "structure": {"cell": {"a": 11.715, "c": 11.699}, "sites": [["Cs", "6c", 0, 0, 0.3364], ["Ti", "3a", 0, 0, 0], ["I", "18f", 0.0244, 0.4061, 0.7741], ["O", "18f", 0.0359, 0.5736, 0.3623], ["O", "18f", 0.0468, 0.1492, 0.1016], ["O", "18f", 0.0554, 0.535, 0.1311]], "relaxed_in": "r²SCAN", "starting_structure": "a measured one from the Crystallography Open Database"}, "ground_state": {"method": "r²SCAN", "program": "dft", "energy_above_hull_meV_per_atom": 0, "band_gap_eV": 3.07, "band_gap_with_spin_orbit_eV": 3.05, "magnetic_order": "none"}, "notes_on_the_results": {"notes": ["With 2% less and more volume (steps of 0.02 in ln V), and the shape and atoms relaxed, the pressure changes by +0.54 and −0.48 GPa, which is a bulk modulus of 25.5 GPa. Each 1% of volume changes a by 0.28% and c by 0.45%.", "The r²SCAN gap changes by −18 meV when squeezed and by +17 meV when stretched, so dE/d ln V is 0.90 eV and dE/dP is −35.1 meV per GPa.", "The least direct gap changes by −20 meV when squeezed and by +18 meV when stretched, so its dE/d ln V is 0.94 eV and its dE/dP is −37.0 meV per GPa.", "A slope of under 1 eV in the volume is within the method's error, so even its sign is unsure."]}, "run_times": {"this_property": ["r²SCAN relaxation in a fixed cell, 5 runs (27 atoms, 100 k-points): from 18 s (3 steps) to 57 s (8 steps) on 16 vCPUs (AMD EPYC), summing to 2.5 min.", "r²SCAN single point with band energies, 3 runs (27 atoms, 3×3×3 k-mesh, bands at 29 k-points): 8 to 10 s each on 16 vCPUs (AMD EPYC), summing to 26 s.", "Together these used 48 vCPU-minutes."]}}